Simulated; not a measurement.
{"formula": "Ca4TiTa3N8", "space_group": "R-3m", "property": "plasma frequency and Fermi velocity", "method": {"name": "r²SCAN", "program": "The DFT code and BoltzTraP2 26.3.1", "known_error": "In our tests on 28 metals, its plasma frequencies missed the measured ones by 13% in the median and were mostly too high, most of all in the magnets Fe and FeSn, at 1.7 and 2.6 times the measured."}, "notes": ["BoltzTraP2 interpolated the bands from 146 irreducible k-points. The sums over the Fermi surface are at 300 K, without spin–orbit coupling. The plasma frequency is Drude's, unscreened. All electrons are taken to have one mean free path λ, which isn't calculated. Correlations that make electrons heavier are left out."], "structure": {"cell": {"a": 6.311, "c": 16.569}, "sites": [["Ca", "3a", 0, 0, 0], ["Ca", "9e", 0.5, 0, 0], ["Ti", "3b", 0, 0, 0.5], ["Ta", "9d", 0.5, 0, 0.5], ["N", "6c", 0, 0, 0.2376], ["N", "18h", 0.1657, 0.8343, 0.0969]], "relaxed_in": "r²SCAN", "starting_structure": "a calculated one from the Alexandria database"}, "values": {"plasma_frequency_eV": 4.69, "rms_fermi_velocity_1e5_m_per_s": 5.89, "resistivity_times_mean_free_path_1e-16_ohm_m2": 13.7, "lowest_plasma_frequency_eV": 3.78, "highest_plasma_frequency_eV": 5.08, "resistivity_times_mean_free_path_along_best_axis_1e-16_ohm_m2": 11.9, "resistivity_times_mean_free_path_along_worst_axis_1e-16_ohm_m2": 20.0}, "ground_state": {"method": "r²SCAN", "program": "dft", "energy_above_hull_meV_per_atom": 21, "magnetic_order": "none"}, "notes_on_the_results": {"notes": ["The plasma frequency is 5.08 eV in the ab plane and 3.78 along c, with a root mean square of 4.69. On their own k-mesh, these sums have 0.29 states per eV and atom at the Fermi level.", "The resistivity times λ is 11.9 × 10⁻¹⁶ Ω m² in the ab plane and 20.0 along c, with a harmonic mean of 13.7."]}, "run_times": {"this_property": ["r²SCAN single point with band energies, 3 runs (16 atoms, 320 k-points): from 9 s (bands at 49 k-points) to 23 s (bands at 320 k-points) on 16 vCPUs (AMD EPYC), summing to 46 s.", "BoltzTraP2, band interpolation and Boltzmann transport, 2 runs (16 atoms, 5 bands): 5 s (49 irreducible k-points) and 5 s (146 irreducible k-points) on 4 vCPUs (AMD EPYC).", "Together these used 13 vCPU-minutes."]}}